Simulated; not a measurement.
{"formula": "Pd2TiTe3", "space_group": "P2_1/m", "property": "band gap", "method": {"name": "HSE06, without phonons or spin–orbit coupling", "program": "dft", "known_error": "In our tests HSE06 closed several narrow gaps, of up to 0.3 eV, and an optical one of 0.75 eV. A zero can also be false where the real crystal has a lower symmetry."}, "notes": ["The calculation keeps the crystal's symmetry, so it could miss a gap that needs orbitals or charges to order, or atoms to pair."], "values": {"band_gap_eV": 0.0, "band_gap_with_spin_orbit_eV": null}, "structure": {"cell": {"a": 7.431, "b": 3.873, "c": 11.336, "beta": 116.13}, "sites": [["Pd", "2e", 0.0197, 0.25, 0.4145], ["Pd", "2e", 0.1342, 0.25, 0.0691], ["Ti", "2e", 0.9908, 0.25, 0.794], ["Te", "2e", 0.2439, 0.25, 0.6801], ["Te", "2e", 0.3038, 0.25, 0.3307], ["Te", "2e", 0.7262, 0.25, 0.0273]], "relaxed_in": "r²SCAN+rVV10", "starting_structure": "a calculated one from the Alexandria database"}, "ground_state": {"method": "r²SCAN+rVV10", "program": "dft", "energy_above_hull_meV_per_atom": 55, "band_gap_eV": 0.0, "band_gap_with_spin_orbit_eV": 0.0, "magnetic_order": "none"}, "notes_on_the_results": {"notes": ["HSE06 with spin–orbit coupling wasn't run, since so plain a metal would have no gap with it either."]}, "run_times": {"this_property": ["HSE06 single point with band energies (12 atoms, 48 k-points, bands at 10 k-points): 1.9 min on 16 vCPUs (Intel Xeon).", "HSE06 single point (12 atoms, 48 k-points): 42 s on 16 vCPUs (Intel Xeon).", "Together these used 41 vCPU-minutes."]}}